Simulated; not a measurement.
{"formula": "Li2CaPaSe4", "space_group": "I-4m2", "property": "Bader charges", "method": {"name": "r²SCAN, with Bader's analysis of the density", "program": "our DFT code", "known_error": "In our tests on over 100 crystals, our DFT code's and VASP's mean charges of an element differed by 0.01 e in the median, and by about 0.3 e at most, in perchlorates, where our DFT code's match a calculation with all the electrons."}, "notes": ["A Bader charge is not an oxidation state: in a salt it's usually smaller, and in an alloy it also counts how the atoms share the space.", "Our own script averages the atoms' charges, and gives any maximum of the density on a bond between two like atoms of a non-metal or metalloid to those atoms.", "The values leave out spin–orbit coupling.", "The remaining notes are on the crystal's structure and ground state.", "Few compounds of Pa have been made, so a missing competing phase is likelier than usual.", "A partly filled 5f shell has several states in r²SCAN, and a calculation can end in one that is up to 0.1 eV per atom above the lowest, with another gap and another ranking of the magnetic orders.", "r²SCAN puts the filled 5f levels of protactinium too high and the empty ones too low, so the real gap may be much wider than r²SCAN's.", "With spin–orbit coupling a gap in r²SCAN is usually too narrow, so it needn't be nearer the real one than the gap without.", "r²SCAN can choose the wrong magnetic order, or give one to a crystal that really has none."], "caution": "The crystal's structure or ground state is in some doubt; see the notes after the results.", "structure": {"cell": {"a": 5.776, "c": 11.678}, "sites": [["Li", "2a", 0, 0, 0], ["Li", "2c", 0, 0.5, 0.25], ["Ca", "2b", 0, 0, 0.5], ["Pa", "2d", 0, 0.5, 0.75], ["Se", "4e", 0, 0, 0.2475], ["Se", "4f", 0, 0.5, 0.5092]], "relaxed_in": "r²SCAN", "starting_structure": "a calculated one from the Alexandria database"}, "values": {"mean_charges_e": {"Li": 0.91, "Ca": 1.49, "Pa": 2.12, "Se": -1.36}, "mean_basin_volumes_Å3": {"Li": 4.3, "Ca": 13.4, "Pa": 21.3, "Se": 37.9}}, "ground_state": {"method": "r²SCAN", "program": "our DFT code", "energy_above_hull_meV_per_atom": 21, "magnetic_order": "antiferromagnetic"}, "notes_on_the_results": {"notes": ["The remaining notes are on the crystal's structure and ground state.", "The ground state's moments on protactinium are the spins alone, without the orbital moments that spin–orbit coupling brings. The real moments on protactinium, and their order, may be quite different, or they may vanish.", "The ground state's band edges weren't searched for again with spin–orbit coupling, so its gap with that may be too wide."]}, "run_times": {"this_property": ["Our DFT code, r²SCAN single point with Bader charges (32 atoms, 60 k-points, spin-polarised): 20 min on 16 vCPUs (Intel Xeon)."]}}